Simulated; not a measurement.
{"formula": "FeCo", "space_group": "P-3m1", "property": "orbital make-up of the electronic states", "method": {"name": "r²SCAN, with Löwdin's projections of the states", "program": "our DFT code", "known_error": "In our tests on 61 crystals, our DFT code and VASP agreed within 0.05 eV on a centre and 1 point on a share nine times in ten, but another choice of orbitals often changes a share by 10 to 60% of itself, and typically moves a centre by 0.1 eV, or by 0.3 for an early metal's d and 0.7 for a metal's p."}, "notes": ["Our DFT code projects the states on free atoms' orbitals, made orthogonal by Löwdin's method, and our own script averages over energy, so counts and shares are approximate.", "A shell's centre is the mean energy of the middle 80% of its filled states, over all its element's atoms, and its marks are the means around their 10% and 90% points. Its count includes its share of the bonds, so a formally empty shell has one too.", "Energies are from the Fermi level, and states are counted down to −12 eV. A shell may have gaps between its marks, so its centre is a mean and needn't be a level. Weight in a distant band can pull a mark far out, and the centre too.", "Densities of states are of both spins, and are converged to about 5%, except beside narrow peaks and in dips. Those at the Fermi level are averaged over about 0.1 eV, so beside a steep edge they take in its tail.", "The rest of the states lies in shells that aren't named, such as most elements' outer s, or in no orbital, as between the atoms. Most metals' empty p shells aren't projected on, so their neighbours' counts and shares take in part of that weight.", "The remaining notes are on the crystal's structure and ground state.", "r²SCAN puts the magnetic metals Cr, Fe and Co too low in energy beside many of their compounds, so one that has been made can seem unstable, most of all where that element is among its competing phases.", "r²SCAN can give a metal moments that are too large, or that the real one lacks, and can choose the wrong order."], "structure": {"cell": {"a": 4.004, "c": 9.836}, "sites": [["Fe", "2c", 0, 0, 0.1254], ["Fe", "2d", "1/3", "2/3", 0.2901], ["Fe", "2d", "1/3", "2/3", 0.5457], ["Co", "2c", 0, 0, 0.3748], ["Co", "2d", "1/3", "2/3", 0.0436], ["Co", "2d", "1/3", "2/3", 0.7924]], "relaxed_in": "r²SCAN", "starting_structure": "a calculated one from the Alexandria database"}, "values": {"filled_shells": {"Fe 3d": {"electrons_per_atom": 6.7, "centre_eV": -3.19, "lower_mark_eV": -5.3, "upper_mark_eV": -1.4}, "Co 3d": {"electrons_per_atom": 7.8, "centre_eV": -2.98, "lower_mark_eV": -5.1, "upper_mark_eV": -1.5}}, "states_at_the_fermi_level_per_eV_per_atom": 0.42, "mean_states_per_eV_per_atom_in_ranges_from_the_fermi_level": {"−1.5 to 0 eV": 0.56, "−0.3 to 0 eV": 0.35, "0 to 0.3 eV": 0.52, "0 to 1.5 eV": 0.98}, "shares_at_the_fermi_level_percent": {"Co 3d": 42, "Fe 3d": 36, "the rest": 22}, "states_at_the_fermi_level_per_eV_per_atom_of_its_element": {"Fe 3d": 0.31, "Co 3d": 0.35}}, "ground_state": {"method": "r²SCAN", "program": "our DFT code", "energy_above_hull_meV_per_atom": 53, "magnetic_order": "ferromagnetic"}, "notes_on_the_results": {"notes": ["Within 1.5 eV of the Fermi level the density of states, per eV and atom and averaged over about 0.1 eV, is highest (1.69) at the lower end of that range. Within 1.5 eV of the Fermi level it is lowest (0.34) at −0.15 eV.", "The remaining notes are on the crystal's structure and ground state.", "The crystal lies 53 meV per atom above another structure of this formula, a measured one (COD 9004229) in space group Pm-3m."]}, "run_times": {"this_property": ["Our DFT code, r²SCAN single point with density of states (12 atoms, 400 k-points, 2,527-point k-mesh for the density of states, spin-polarised): 83 s on 16 vCPUs (Intel Xeon)."]}}